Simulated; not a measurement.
{"formula": "Cs2(PF6)F2", "space_group": "C2/m", "property": "orbital make-up of the electronic states", "method": {"name": "r²SCAN, with Löwdin's projections of the states", "program": "our DFT code", "known_error": "In our tests on 61 crystals, our DFT code and VASP agreed within 0.05 eV on a centre and 1 point on a share nine times in ten, but another choice of orbitals often changes a share by 10 to 60% of itself, and typically moves a centre by 0.1 eV, or by 0.3 for an early metal's d and 0.7 for a metal's p."}, "notes": ["Our DFT code projects the states on free atoms' orbitals, made orthogonal by Löwdin's method, and our own script averages over energy, so counts and shares are approximate.", "A shell's centre is the mean energy of the middle 80% of its filled states, over all its element's atoms, and its marks are the means around their 10% and 90% points. Its count includes its share of the bonds, so a formally empty shell has one too.", "What a shell has below the lowest energy that is counted, as in the 2s bands of N, O and F, is left out, so its count can be short.", "Energies are from the valence-band top, and states are counted down to −12 eV, or −17 for Cs 5p. A shell may have gaps between its marks, so its centre is a mean and needn't be a level. Weight in a distant band can pull a mark far out, and the centre too.", "The shares of the highest filled and the lowest empty state are means over any states that are degenerate with them. Those within 0.3 eV can differ, since a flatter band nearby can outweigh that state.", "The rest of the states lies in shells that aren't named, such as most elements' outer s, or in no orbital, as between the atoms. Most metals' empty p shells aren't projected on, so their neighbours' counts and shares take in part of that weight.", "The empty d shell of Cs isn't projected on, so the other atoms' shares take in part of that weight.", "These states are calculated without spin–orbit coupling, which would split Cs 5p.", "The remaining notes are on the crystal's structure and ground state.", "Where the moments lie on non-metals, the gap in r²SCAN can be far narrower than a hybrid functional's.", "r²SCAN can choose the wrong magnetic order, or give one to a crystal that really has none."], "caution": "The crystal's structure or ground state is in some doubt; see the notes after the results.", "values": {"filled_shells": {"Cs 5p": {"electrons_per_atom": 6.0, "centre_eV": -4.76, "lower_mark_eV": -5.2, "upper_mark_eV": -3.6}, "P 3p": {"electrons_per_atom": 0.8, "centre_eV": -6.55, "lower_mark_eV": -6.7, "upper_mark_eV": -5.7}, "F 2p": {"electrons_per_atom": 5.5, "centre_eV": -2.74, "lower_mark_eV": -6.1, "upper_mark_eV": -0.6}}, "shares_within_0.3_eV_of_the_valence_band_top_percent": {"F 2p": 98, "the rest": 2}, "shares_within_0.3_eV_of_the_conduction_band_bottom_percent": {"F 2p": 96, "the rest": 4}, "shares_of_the_highest_filled_state_percent": {"F 2p": 99, "the rest": 1}, "shares_of_the_lowest_empty_state_percent": {"F 2p": 96, "the rest": 4}, "other_spins_edge_below_the_valence_band_top_eV": 0.39, "other_spins_edge_above_the_conduction_band_bottom_eV": 4.5, "top_and_bottom_have_opposite_spins": false}, "structure": {"cell": {"a": 11.524, "b": 8.286, "c": 5.325, "beta": 112.94}, "sites": [["Cs", "4i", 0.3177, 0, 0.7157], ["P", "2a", 0, 0, 0], ["F", "4i", 0.071, 0, 0.794], ["F", "4i", 0.4332, 0, 0.3147], ["F", "8j", 0.0958, 0.1384, 0.182]], "relaxed_in": "r²SCAN", "starting_structure": "a calculated one from the Alexandria database"}, "ground_state": {"method": "r²SCAN", "program": "our DFT code", "energy_above_hull_meV_per_atom": 48, "magnetic_order": "ferromagnetic", "kind_of_order_is_decided_in_this_method": false}, "notes_on_the_results": {"notes": ["The highest energy at which Cs 5p holds most of the states is −4.50 eV, with no empty range between that and the next filled states.", "The remaining notes are on the crystal's structure and ground state.", "The magnetic order is undecided, since the lowest states are too close to rank with confidence."]}, "run_times": {"this_property": ["Our DFT code, r²SCAN single point with density of states (11 atoms, 80 k-points, 972-point k-mesh for the density of states, spin-polarised): 50 s on 16 vCPUs (Intel Xeon)."]}}